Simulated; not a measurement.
{"material": "amorphous SiO₂/largely crystalline HfO₂ with an oxide layer of C, at 3.6×10¹⁴ cations/cm²", "family": "thinner and thicker dipole layers between amorphous silica and largely crystalline hafnia", "design": {"dopant": "C", "codopant": null, "share": 50, "cations": 4}, "added_cations_1e14_per_cm2": {"C": 3.63}, "method": "Learned potentials made this structure. NEP89 quenched the two films, and PET-MAD relaxed them, and then, with every mass set to 25 u, melted the middle of the stack at 5000 K, held it at 3200 K for 4.5 ps, cooled it to 1400 K in 9 ps and then to 100 K, and relaxed it. r²SCAN at 500 eV (PAW, Γ point, dipole correction) then relaxed it for up to 12 steps, towards 0.12 eV/Å. Atoms tagged 0 stayed where the potentials put them, and those tagged 2 moved as one body. The undoped stacks' and crystalline oxides' values were calculated beforehand in the DFT code, with the same PAW files. A threshold shift is the vacuum step of a blank, which is the same stack with a layer of HfO₂, less this stack's. In trials with C alone, at eight cations a cell, no chain of bonds joined the silica to the hafnia in 12 of 16 cells. The shift of such a cell is that of two separate faces with the oxide between them, and not of a bonded gate stack. About half of the carbon was free CO₂. The blank's layer has as many cations as this one. What HSE06 adds to the blank is taken from a blank with eight. No cell was tested for whether bonds still join the silica to the hafnia.", "check_against_measurements": "At this dose the method failed its check. With La, Al and Y, mean shifts from the blank were 0.165 V off, where predicting no shift gives 0.166, though the three came out in the measured order. From the stack with no layer, which wasn't the check's zero, they were 0.05 V off. The measured values were interpolated or scaled from other doses, and the other elements and quantities are unchecked at this one. No measured shift was compared for C.", "limits": "There is no silicon channel, gate metal or fixed charge, and the layer was put at the interface by hand. The potentials have no explicit long-range electrostatics. PET-MAD's energies favour large dipoles more than r²SCAN's do, so it probably exaggerates differences between layers. The slab's free faces can set its gap. The melt's height is fixed by an assumed volume for each oxide, which the added thickness mostly repeats.", "note": "This is one small glass. Its step scatters from glass to glass by 0.6 to 1.2 V, depending on the layer, so only the mean of many is a prediction. A state's shares are as the DFT code divides it among the atoms, and another division would give other shares.", "zero_of_the_shifts": "The blank only adds HfO₂ to HfO₂, which should shift nothing, yet its vacuum step lies 0.21 ± 0.05 V from that of the stack with no layer, for an unknown cause. So the zero of these shifts is unsure by about that much, and those from the blank were mostly more negative than the measured ones.", "r2SCAN": {"vacuum_step_hafnia_less_silica_eV": 0.611, "slab_gap_eV": 1.644, "highest_filled_state_shares": {"O": 0.94, "Si": 0.0, "Hf": 0.05, "C": 0.0}, "lowest_empty_state_shares": {"O": 0.45, "Si": 0.54, "Hf": 0.0, "C": 0.0}, "threshold_shift_V": -1.296, "largest_force_left_eV_per_angstrom": 1.609, "dopants": {"C": {"effective_coordination_number": 2.43, "oxygen_bond_angstrom": 1.219, "share_of_its_oxygens_on_Si": 0.0, "share_of_its_oxygens_on_Hf": 0.6}}, "Si_O_Si_bridges": 43, "oxygens_on_one_Si": 9, "O_O_bonds": 0}, "structure_from_the_learned_potentials": {"cell_angstrom": [10.5, 10.5, 29.0], "elements": "O O O Si O Si Si Si O O O O O O Si O Si Si O O O O O O Si O Si O O Si Si Si O Si O O O Si Si O O O O O O O O Si O O O Si O Si O O O O O O Si O Si O Si O Si O Si O Si O O O O O O O Hf O O O O O O Hf Hf Hf O Hf O Hf O O Hf O O O O O O O O O O Hf O O Hf O O O O Hf O Hf Hf O O O O Hf O Hf O O Hf O O O Hf Hf O O Hf Hf Hf Hf O Hf Hf O O Hf O O O O C C O O C O O C", "tags": "101000111111111001111000110001010101111100111011101011100000001001110000112112112122122211111222121211211222112211112222212112211111212222212221111111111111", "positions_angstrom": [[5.254, 7.842, 11.811], [4.009, 0.845, 6.011], [9.288, 9.838, 18.246], [4.506, 9.771, 6.126], [3.148, 3.468, 6.478], [2.521, 4.906, 7.075], [4.021, 3.586, 9.168], [9.227, 2.944, 9.454], [4.86, 10.331, 12.392], [9.369, 5.232, 12.478], [2.987, 7.985, 19.602], [5.258, 1.025, 15.884], [3.287, 6.78, 10.497], [9.568, 8.876, 12.965], [1.305, 3.594, 10.672], [4.399, 2.02, 8.371], [7.486, 9.611, 6.317], [9.101, 0.739, 17.34], [2.791, 3.241, 10.164], [0.174, 2.588, 10.106], [7.436, 9.937, 11.86], [7.993, 0.663, 6.176], [10.472, 0.589, 6.561], [8.596, 8.468, 5.903], [6.081, 0.188, 11.396], [7.742, 7.18, 11.992], [9.773, 7.464, 6.459], [3.448, 8.718, 5.415], [9.188, 4.302, 8.588], [4.347, 8.866, 12.854], [3.411, 1.947, 7.074], [7.815, 5.709, 12.692], [0.634, 7.739, 5.57], [6.494, 1.911, 16.437], [2.069, 1.305, 7.732], [2.835, 8.634, 12.298], [1.223, 6.595, 12.422], [8.461, 8.651, 11.83], [0.393, 5.274, 12.008], [8.059, 3.105, 10.513], [2.666, 6.396, 6.367], [0.243, 10.16, 8.956], [9.075, 8.619, 10.318], [0.701, 5.11, 10.379], [7.08, 2.922, 15.315], [9.349, 5.873, 6.386], [5.713, 9.947, 9.969], [2.056, 7.543, 11.415], [1.139, 8.106, 10.244], [8.902, 1.745, 8.454], [1.173, 3.836, 12.311], [9.834, 4.478, 7.1], [5.4, 3.956, 9.949], [6.552, 3.351, 11.001], [9.177, 2.251, 17.981], [1.863, 9.152, 7.255], [10.144, 7.732, 8.036], [6.03, 9.548, 5.545], [9.42, 3.087, 6.295], [0.948, 4.583, 7.249], [9.185, 1.55, 6.854], [3.348, 5.159, 8.432], [4.784, 7.257, 10.438], [7.209, 9.273, 7.88], [2.166, 7.961, 6.141], [6.097, 1.822, 11.368], [10.376, 8.634, 9.378], [6.751, 4.633, 12.001], [1.078, 0.036, 7.616], [4.611, 9.432, 7.724], [5.838, 8.989, 8.678], [5.655, 7.423, 9.067], [9.693, 1.352, 13.005], [7.425, 5.757, 14.239], [1.702, 4.289, 23.533], [1.367, 8.962, 17.562], [8.043, 0.914, 19.835], [4.141, 0.78, 23.583], [9.302, 9.316, 14.915], [8.462, 4.492, 19.359], [1.738, 2.542, 21.576], [0.606, 0.915, 19.975], [1.701, 0.789, 23.529], [6.954, 7.783, 23.534], [9.61, 7.817, 16.066], [5.579, 4.283, 22.06], [0.331, 4.285, 22.057], [8.247, 6.032, 23.157], [3.141, 4.198, 19.606], [7.38, 9.633, 19.446], [1.912, 9.102, 15.406], [2.282, 5.95, 19.443], [3.781, 5.858, 13.489], [4.144, 4.282, 23.584], [5.579, 0.781, 22.061], [9.392, 0.785, 23.585], [4.919, 5.03, 16.078], [1.74, 9.533, 21.575], [7.372, 9.327, 14.958], [9.395, 4.284, 23.583], [3.021, 0.38, 19.178], [0.746, 6.007, 18.071], [9.71, 2.536, 21.767], [1.262, 2.921, 17.762], [8.291, 7.522, 18.986], [8.245, 9.532, 23.159], [9.715, 9.537, 21.77], [4.462, 2.532, 21.77], [5.644, 9.599, 15.846], [5.99, 4.294, 20.003], [6.989, 6.034, 21.574], [9.713, 6.034, 21.764], [0.376, 7.934, 19.911], [7.395, 2.763, 19.453], [5.818, 7.829, 19.968], [10.177, 4.098, 18.105], [8.244, 2.534, 23.16], [4.464, 9.531, 21.767], [6.99, 9.528, 21.576], [6.954, 4.286, 23.53], [1.703, 7.782, 23.527], [7.162, 4.788, 15.923], [1.74, 6.03, 21.571], [10.013, 7.679, 17.968], [8.896, 4.964, 16.77], [4.464, 6.031, 21.767], [0.328, 0.787, 22.06], [7.494, 0.692, 16.931], [5.619, 0.232, 19.858], [6.161, 5.926, 17.599], [1.422, 9.671, 19.53], [2.08, 2.508, 19.458], [9.395, 7.782, 23.58], [6.028, 9.141, 17.776], [0.331, 7.783, 22.055], [5.582, 7.781, 22.06], [2.995, 6.031, 23.156], [2.994, 2.533, 23.158], [4.144, 7.781, 23.584], [6.992, 6.021, 19.521], [2.995, 9.53, 23.158], [6.987, 2.532, 21.577], [6.951, 0.782, 23.53], [4.404, 9.309, 19.034], [1.319, 0.856, 12.223], [0.612, 4.168, 19.955], [3.541, 9.19, 16.972], [4.2, 3.583, 13.356], [2.282, 9.088, 16.558], [0.261, 1.112, 12.617], [4.648, 8.626, 14.375], [3.911, 6.051, 17.838], [4.884, 5.649, 17.18], [9.881, 0.436, 15.958], [6.325, 2.869, 17.74], [3.985, 4.715, 13.448]]}, "structure_after_r2SCAN": {"cell_angstrom": [10.5, 10.5, 29.0], "elements": "O O O Si O Si Si Si O O O O O O Si O Si Si O O O O O O Si O Si O O Si Si Si O Si O O O Si Si O O O O O O O O Si O O O Si O Si O O O O O O Si O Si O Si O Si O Si O Si O O O O O O O Hf O O O O O O Hf Hf Hf O Hf O Hf O O Hf O O O O O O O O O O Hf O O Hf O O O O Hf O Hf Hf O O O O Hf O Hf O O Hf O O O Hf Hf O O Hf Hf Hf Hf O Hf Hf O O Hf O O O O C C O O C O O C", "tags": "101000111111111001111000110001010101111100111011101011100000001001110000112112112122122211111222121211211222112211112222212112211111212222212221111111111111", "positions_angstrom": [[5.256, 7.783, 11.764], [4.009, 0.845, 6.011], [8.886, 9.419, 18.038], [4.506, 9.771, 6.126], [3.148, 3.468, 6.478], [2.521, 4.906, 7.075], [4.021, 3.578, 9.174], [9.235, 2.941, 9.459], [4.875, 10.28, 12.366], [9.367, 5.216, 12.529], [2.709, 7.626, 19.381], [5.219, 0.824, 15.464], [3.24, 6.806, 10.448], [9.723, 8.852, 12.82], [1.294, 3.6, 10.684], [4.399, 2.02, 8.371], [7.486, 9.611, 6.317], [8.842, 0.411, 17.276], [2.778, 3.254, 10.16], [0.188, 2.583, 10.089], [7.466, 9.928, 11.868], [7.993, 0.663, 6.176], [10.472, 0.589, 6.561], [8.596, 8.468, 5.903], [6.108, 0.166, 11.404], [7.764, 7.177, 12.047], [9.773, 7.464, 6.459], [3.448, 8.718, 5.415], [9.188, 4.302, 8.588], [4.38, 8.806, 12.817], [3.411, 1.947, 7.074], [7.805, 5.699, 12.733], [0.634, 7.739, 5.57], [6.37, 1.752, 16.11], [2.069, 1.305, 7.732], [2.853, 8.608, 12.289], [1.244, 6.572, 12.442], [8.49, 8.641, 11.834], [0.385, 5.266, 12.048], [8.069, 3.082, 10.512], [2.666, 6.396, 6.367], [0.243, 10.16, 8.956], [9.001, 8.592, 10.266], [0.665, 5.106, 10.404], [7.054, 2.802, 15.078], [9.349, 5.873, 6.386], [5.741, 9.956, 9.955], [2.035, 7.539, 11.419], [1.086, 8.108, 10.274], [8.902, 1.745, 8.454], [1.173, 3.822, 12.317], [9.834, 4.478, 7.1], [5.396, 3.936, 9.957], [6.565, 3.332, 11.009], [8.845, 1.948, 17.88], [1.863, 9.152, 7.255], [10.144, 7.732, 8.036], [6.03, 9.548, 5.545], [9.42, 3.087, 6.295], [0.948, 4.583, 7.249], [9.185, 1.55, 6.854], [3.348, 5.159, 8.432], [4.755, 7.211, 10.406], [7.209, 9.273, 7.88], [2.166, 7.961, 6.141], [6.109, 1.804, 11.364], [10.34, 8.638, 9.392], [6.768, 4.628, 11.974], [1.078, 0.036, 7.616], [4.611, 9.432, 7.724], [5.838, 8.989, 8.678], [5.655, 7.423, 9.067], [10.116, 1.256, 13.211], [7.347, 5.669, 14.255], [1.382, 3.881, 23.349], [0.997, 8.541, 17.382], [7.681, 0.518, 19.577], [3.821, 0.372, 23.399], [9.652, 9.083, 14.864], [8.155, 4.093, 19.275], [1.417, 2.134, 21.392], [0.287, 0.5, 19.774], [1.381, 0.381, 23.346], [6.634, 7.375, 23.35], [9.565, 7.437, 15.839], [5.258, 3.875, 21.876], [0.01, 3.877, 21.874], [7.927, 5.624, 22.974], [2.83, 3.817, 19.414], [7.076, 9.191, 19.286], [1.413, 8.919, 15.233], [2.033, 5.593, 19.283], [3.866, 5.424, 13.049], [3.824, 3.874, 23.4], [5.258, 0.373, 21.877], [9.071, 0.377, 23.402], [4.719, 4.85, 15.792], [1.419, 9.125, 21.392], [7.656, 9.149, 14.789], [9.074, 3.876, 23.399], [2.693, -0.011, 18.956], [0.529, 5.574, 17.916], [9.39, 2.128, 21.584], [0.945, 2.553, 17.593], [7.97, 7.131, 18.838], [7.925, 9.124, 22.975], [9.395, 9.129, 21.586], [4.142, 2.124, 21.586], [5.937, 9.461, 15.614], [5.66, 3.891, 19.801], [6.668, 5.626, 21.39], [9.393, 5.626, 21.58], [0.067, 7.507, 19.695], [7.062, 2.394, 19.271], [5.505, 7.451, 19.755], [9.892, 3.743, 18.021], [7.924, 2.126, 22.976], [4.143, 9.123, 21.584], [6.67, 9.12, 21.393], [6.633, 3.878, 23.346], [1.383, 7.374, 23.343], [6.962, 4.609, 15.87], [1.419, 5.622, 21.387], [9.675, 7.123, 17.764], [8.611, 4.993, 16.865], [4.144, 5.623, 21.583], [0.007, 0.379, 21.876], [7.292, 0.473, 16.637], [5.278, -0.187, 19.657], [5.82, 5.631, 17.469], [1.107, 9.251, 19.352], [1.776, 2.106, 19.273], [9.075, 7.374, 23.396], [5.809, 8.848, 17.531], [0.01, 7.375, 21.871], [5.262, 7.373, 21.876], [2.674, 5.623, 22.972], [2.673, 2.125, 22.975], [3.823, 7.373, 23.4], [6.689, 5.631, 19.367], [2.675, 9.122, 22.974], [6.667, 2.124, 21.393], [6.63, 0.374, 23.346], [4.096, 8.952, 18.743], [1.687, 0.942, 12.2], [0.286, 3.723, 19.796], [3.111, 8.898, 16.729], [4.178, 3.168, 13.322], [1.881, 8.797, 16.388], [0.654, 1.101, 12.712], [4.741, 8.489, 14.303], [3.553, 5.662, 17.562], [4.59, 5.371, 16.948], [9.808, 0.217, 15.998], [6.134, 2.685, 17.417], [4.015, 4.296, 13.221]]}, "run_times": ["melt and quench of 2 cells with the learned potential PET-MAD, 64 runs (156 atoms): 2,138 to 4,787 s each on 4 vCPUs (AMD EPYC, Intel Xeon).", "r²SCAN relaxation, 121 runs (156 atoms): 128 to 679 s each on 16 vCPUs (AMD EPYC, Intel Xeon).", "HSE06 single point, 3 runs (156 atoms): 426 to 552 s each on 16 vCPUs (AMD EPYC)."]}